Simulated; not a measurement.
{"reaction": "[TiO(H₂O)₅]²⁺ + H₃PO₄ ⇌ [TiO(H₃PO₄)(H₂O)₄]²⁺ + H₂O", "what": "Exchange of hydroxide, oxide or water for H₃PO₄, to give Ti(IV) with 1 × phosphate, at a net charge of +2", "ligand": {"name": "phosphate", "as_a_neutral_molecule": "H₃PO₄", "SMILES_without_its_movable_protons,_and_with_its_donors_numbered": "[O-:1]P([O-:2])([O-:3])=[O:4]"}, "about": "An equilibrium in water at 25 °C and infinite dilution, of the sort that decides what wet etches, cleans and polishes dissolve and keep in solution. A complex here has one central atom, and is given in its lowest form found, with whatever number of bound waters that has. Ions and ligands are crossed to fill series, so many of these species would really precipitate, polymerise or react further, or form too slowly to be seen, and none of that is considered.", "series": ["Exchange of hydroxide, oxide or water for H₃PO₄, to give M(IV) with 1 × phosphate, at a net charge of +2", "Exchange of hydroxide, oxide or water for L, with a charge of 0, to give Ti(IV) with 1 × L, at a net charge of +2", "Exchange of hydroxide, oxide or water for H₃PO₄, to give Ti(IV) with n × phosphate, at a net charge of +2", "Exchange of hydroxide, oxide or water for H₃PO₄, to give Ti(IV) with 1 × phosphate, at a net charge of q"], "method": {"solvent": "There are two models of the water, both inside a continuum. The fuller one gives each solute 12 explicit outer waters, beyond any that are bound to its centre. The other has no outer waters. The continuum has no hydrogen bonds, and hydrates small or highly charged ions too weakly, so without outer waters a reaction that neutralises charge is often too favourable by many powers of ten.", "structures": "The learned potential OrbMol-v2, with a cheap continuum and corrections from DFT, searched the number of bound waters, the donors, the protons' places, the shape and the conformation. The lowest forms were then relaxed in B3LYP-D4 by PySCF, in C-PCM water with SMD's radii, with def2-SVP on H to F, def2-TZVP on heavier atoms (less the main groups' f functions), and diffuse functions on N, chalcogens and halogens. They were ranked by their free energy in ωB97M-V, the main method, less 8 kJ/mol for each bound water, which is our estimate of its gain from outer waters. The lowest was given outer waters, as were any close second and any likely form with one or two more bound waters, which may last only among outer ones. The lowest of those was then taken, by that method and the potential's vibrations, or by DFT's own where those were in doubt. It's used in every method. The model with no outer waters uses the form from which that cluster was begun, which needn't be its own lowest. Except under its clusters, a species is described below as it is with no outer waters.", "outer_waters": "The learned potential searched about 250 arrangements of the outer waters on that form, and B3LYP-D4 relaxed the whole of the likeliest cluster in which the solute keeps its protons and ligands. Its vibrations are from one-sided differences of DFT's forces, less the potential's estimate of their anharmonic error. A solute X has the chemical potential of X(H₂O)₁₂, less that of (H₂O)₁₂ at a twelfth of the liquid's concentration. One minimum so stands for the liquid's many arrangements. Bound waters may come off as it relaxes, which leaves more than 12 outer ones, and those further ones are subtracted at water's own chemical potential. The solute's conformation isn't searched again among the waters, so it may keep an inner hydrogen bond that they would really open. A free ligand, or an ion with only water's ligands, usually has the mean of two or three independent searches. Any CCSD(T) value with outer waters is ωB97M-V's, plus what CCSD(T) changes in the reaction without them, in which each proton is for this counted as H₃O⁺ less H₂O. There is none if a species has another form among the waters.", "free_energies": "All methods share the terms for nuclear motion: a rigid rotor with B3LYP-D4's unscaled harmonic vibrations, from differences of its forces, with Grimme's free-rotor entropy for modes under about 100 cm⁻¹. Small imaginary wavenumbers, which waters' nearly free turns often give, count as real. The terms include the spin's multiplicity and the symmetry number, which for a complex and its clusters is that of its donors on the nearest ideal polyhedron, halved if it's chiral and its ligand isn't. A linear complex has the whole molecule's, if that is larger. Other forms, conformers and orbital degeneracy aren't counted. Solutes are at 1 mol/L, and water is the pure liquid.", "stand_ins": "So it searched again, with a closed-shell element standing in for the centre, for the outer waters of [TiO(H₂O)₅]²⁺, and for the outer waters of [TiO(H₃PO₄)(H₂O)₄]²⁺. DFT relaxed both results with the real element, and the second was taken if it was clearly lower or a new form.", "energies": "Final energies are single points by PySCF, in the def2-TZVPD basis with density fitting, in SMD's continuum of water at 25 °C, with SMD18's radii for Br and I and at least 2 Å for each metal. Elements past Kr have def2's scalar-relativistic core potentials, and there is no other relativity, no spin–orbit coupling and no counterpoise correction. The second continuum is C-PCM, with 1.2 times the van der Waals radii (1.32 Å for H, and at least 2.4 Å for metals) and no surface tensions. The values in a vacuum are on the same structures. There most ions with two or more negative charges don't bind their last electrons, which only the basis holds in. CCSD(T) is a composite estimate of its basis limit in a vacuum, with ωB97M-V's solvation energy added: Hartree–Fock in quadruple zeta, MP2's correlation extrapolated from triple and quadruple zeta (both by PySCF), and Psi4's DLPNO-CCSD(T) less its local MP2 in triple zeta, with its normal cut-offs, but for a tight one on pairs and looser ones on triples. The bases are jun-cc-pV(n+d)Z for H, B to F and Al to Cl, cc-pwCVnZ for the d block, and aug-cc-pwCVnZ less its highest diffuse shell for the heavier p block, with core potentials from Cu on. The d block's outer cores and the heavier p block's d shells are correlated, and other cores are frozen. On 14 small reactions of ours, the local approximation was 0.014 eV (0.6% of their mean size) from canonical CCSD(T) on average, and at most 0.04 eV (3%), and bound every complex a little too weakly. The local approximation can err more for a metal's oxo ions than for other species. On seven such reactions it was within 0.04 eV of canonical CCSD(T) for four, and off by 1.0, 2.2 and 2.3 powers of ten for the rest, the last being for HMnO₄'s pKa with no outer waters, which it puts at −2.0 against the canonical −4.3 (about 50% off).", "water": "With outer waters, a water molecule's chemical potential is the step from (H₂O)₁₂ to (H₂O)₁₃, by the means of about 16 searches of each. Without them, it's that of one molecule in the continuum, at 55.34 mol/L.", "properties": "Charges, spins and Wiberg's bond orders are of ωB97M-V's orbitals in SMD, in intrinsic atomic orbitals that are built on the free atoms' Hartree–Fock orbitals. The frontier levels are that calculation's too, where the lowest empty one is often a diffuse state, and the dipole is about the centre of mass.", "tests": "Of 464 species that were searched again with twice the starts, 13 came out over 14 kJ/mol lower with outer waters, which is 2.5 powers of ten in a constant, and 13 as much higher. The largest fall was 25 kJ/mol. Of 925 searches of outer waters on ions that had several, 1 ended over 25 kJ/mol above their middle one, or the lower of two. Such a stray is left out, but wouldn't be noticed in a complex with a ligand, which nearly always has only one. In 189 reactions with no outer waters, ωB97M-V/def2-QZVPPD was 2.9 kJ/mol from the main method on average (4.2% of their free energies' mean size). In 189 reactions with no outer waters, ωB97M-V by Psi4 was 0.9 kJ/mol from the main method on average (1.3% of their free energies' mean size).", "runs": "The runs below include those on rival forms, whose warnings needn't apply to the forms that are used."}, "results": [{"model": "with 12 outer waters", "equation": "[TiO(H₂O)₅]²⁺ + H₃PO₄ ⇌ [TiO(H₃PO₄)(H₂O)₄]²⁺ + H₂O", "known_error": "We found too few measured constants of this sort to check it. As a rough guide, this is the check of our binding constants. Against 553 binding constants that were measured, or follow from measured constants, ωB97M-V's values with 12 outer waters were 2.5 powers of ten off on average (50% of their mean size), with a mean error of +1.8.", "scatter": "Independent searches of one solute's outer waters scatter by about 6 kJ/mol, which here is a standard deviation of about 1.4 in the value.", "log₁₀ K of exchange": {"ωB97M-V": -0.1, "PBE0-D3(BJ)": -0.9, "r²SCAN-D4": -1.4, "CCSD(T)": -0.7}, "agreement": "The 4 methods agree in sign, and span 1.3. They share the structures and the model of the water, whose errors aren't in that spread."}, {"model": "with no outer waters", "equation": "[TiO(H₂O)₅]²⁺ + H₃PO₄ ⇌ [TiO(H₃PO₄)(H₂O)₄]²⁺ + H₂O", "known_error": "We found too few measured constants of this sort to check it. As a rough guide, this is the check of our binding constants. Against 553 binding constants that were measured, or follow from measured constants, ωB97M-V's values with no outer waters were 9.3 powers of ten off on average (185% of their mean size), with a mean error of +9.3.", "log₁₀ K of exchange": {"ωB97M-V": -0.1, "PBE0-D3(BJ)": 1.0, "r²SCAN-D4": 0.4, "LC-ωPBE-D3(BJ)": 0.7, "CCSD(T)": -0.7}, "agreement": "The 5 methods differ in sign, and span 1.7. They share the structures and the model of the water, whose errors aren't in that spread.", "in_another_continuum": {"ωB97M-V in C-PCM": -0.3}}], "free_energy's_parts_kJ_per_mol": {"ωB97M-V energy in a vacuum": -66.0, "ωB97M-V SMD solvation": 43.8, "B3LYP-D4 nuclear motion, with spin and symmetry": 22.8, "total with no outer waters": 0.6, "ωB97M-V change to the model with outer waters": 0.0, "total with 12 outer waters": 0.6}, "species": [{"species": "[TiO(H₂O)₅]²⁺", "spin": "singlet", "coordination_number": 6, "shape": "octahedral", "opposite_each_other": ["H₂O and H₂O", "H₂O and H₂O", "H₂O and O"], "bonds_to_the_centre": [{"donor": "O", "B3LYP-D4_lengths_Å": [1.616], "ωB97M-V_bond_orders": [2.12]}, {"donor": "H₂O", "B3LYP-D4_lengths_Å": [2.069, 2.074, 2.078, 2.078, 2.309], "ωB97M-V_bond_orders": [0.4, 0.4, 0.39, 0.39, 0.18]}], "ωB97M-V_charges_e": {"Ti": 1.46, "H₂O, on average": 0.22, "O": -0.54}, "most_positive_proton": {"on": "O", "ωB97M-V_charge_e": 0.457, "B3LYP-D4_bond_length_Å": 0.972}, "ωB97M-V_levels_eV": {"highest filled": -12.238, "lowest empty": -0.121}, "ωB97M-V_dipole_D": 10.23, "ωB97M-V_SMD_solvation_energy_kJ_per_mol": -983.9, "CCSD_T1_diagnostic": 0.0226, "B3LYP-D4_zero_point_energy_kJ_per_mol": 331.2, "symmetry_number": 4, "searched": {"relaxations by the learned potential": 264, "constitutions ranked by DFT": 16, "forms that DFT began to relax": 6}, "other_forms": [{"form": "[Ti(OH)₂(H₂O)₄]²⁺", "spin": "singlet", "shape": "octahedral", "donors": {"H₂O": 4, "OH": 2}, "free_energy_above_it_with_no_outer_waters_kJ_per_mol": {"ωB97M-V": 10.5, "PBE0-D3(BJ)": 5.5, "r²SCAN-D4": -2.2, "LC-ωPBE-D3(BJ)": 15.5}}, {"form": "[TiO(H₂O)₆]²⁺", "spin": "singlet", "shape": "pentagonal bipyramidal", "donors": {"O": 1, "H₂O": 6}, "free_energy_above_it_with_no_outer_waters_kJ_per_mol": {"ωB97M-V": 32.3, "PBE0-D3(BJ)": 35.7, "r²SCAN-D4": 27.1, "LC-ωPBE-D3(BJ)": 39.4}}], "forms_compared_with_outer_waters": {"about": "Each is from its own search, and as DFT left it. Their free energies are by ωB97M-V and the learned potential's vibrations, and are unsure by about 10 kJ/mol. ", "forms": [{"form": "[TiO(H₂O)₅]²⁺", "spin": "singlet", "shape": "octahedral", "donors": {"H₂O": 5, "O": 1}, "free_energy_kJ_per_mol": 0}, {"form": "[Ti(OH)₂(H₂O)₄]²⁺", "spin": "singlet", "shape": "octahedral", "donors": {"H₂O": 4, "OH": 2}, "free_energy_kJ_per_mol": 2}, {"form": "[TiO(H₂O)₆]²⁺", "spin": "singlet", "shape": "pentagonal bipyramidal", "donors": {"H₂O": 6, "O": 1}, "free_energy_kJ_per_mol": 41}]}, "its_clusters_with_outer_waters": [{"hydrogen_bonds_given_to_the_outer_waters": 9, "hydrogen_bonds_taken_from_them": 2, "ωB97M-V_charge_on_them_e": 0.73, "B3LYP-D4_bonds_to_the_centre_Å": {"O": [1.625], "H₂O": [2.032, 2.038, 2.077, 2.08, 2.508]}, "ωB97M-V_chemical_potential_less_that_with_no_outer_waters_kJ_per_mol": -43.9}, {"hydrogen_bonds_given_to_the_outer_waters": 10, "hydrogen_bonds_taken_from_them": 2, "ωB97M-V_charge_on_them_e": 0.79, "B3LYP-D4_bonds_to_the_centre_Å": {"O": [1.629], "H₂O": [2.034, 2.04, 2.065, 2.065, 2.54]}, "ωB97M-V_chemical_potential_less_that_with_no_outer_waters_kJ_per_mol": -38.7}]}, {"species": "H₃PO₄", "spin": "singlet", "the_ligands'_movable_protons_are_on": {"phosphoryl O": 3}, "most_positive_proton": {"on": "O", "ωB97M-V_charge_e": 0.447, "B3LYP-D4_bond_length_Å": 0.974}, "ωB97M-V_most_negative_donor's_charge_e": -1.07, "ωB97M-V_levels_eV": {"highest filled": -11.411, "lowest empty": 0.732}, "ωB97M-V_dipole_D": 5.22, "ωB97M-V_SMD_solvation_energy_kJ_per_mol": -77.8, "CCSD_T1_diagnostic": 0.0125, "B3LYP-D4_zero_point_energy_kJ_per_mol": 125.3, "symmetry_number": 1, "searched": {"relaxations by the learned potential": 176, "constitutions ranked by DFT": 1, "forms that DFT began to relax": 5}, "its_clusters_with_outer_waters": [{"hydrogen_bonds_given_to_the_outer_waters": 3, "hydrogen_bonds_taken_from_them": 3, "ωB97M-V_charge_on_them_e": 0.23, "ωB97M-V_chemical_potential_less_that_with_no_outer_waters_kJ_per_mol": -22.8}, {"hydrogen_bonds_given_to_the_outer_waters": 3, "hydrogen_bonds_taken_from_them": 5, "ωB97M-V_charge_on_them_e": 0.2, "ωB97M-V_chemical_potential_less_that_with_no_outer_waters_kJ_per_mol": -31.6}, {"hydrogen_bonds_given_to_the_outer_waters": 3, "hydrogen_bonds_taken_from_them": 4, "ωB97M-V_charge_on_them_e": 0.23, "ωB97M-V_chemical_potential_less_that_with_no_outer_waters_kJ_per_mol": -32.0}]}, {"species": "[TiO(H₃PO₄)(H₂O)₄]²⁺", "spin": "singlet", "coordination_number": 6, "shape": "distorted octahedral", "opposite_each_other": ["H₂O and H₂O", "H₂O and O", "H₂O and phosphoryl O of H₃PO₄"], "bonds_to_the_centre": [{"donor": "phosphoryl O of H₃PO₄", "B3LYP-D4_lengths_Å": [2.002], "ωB97M-V_bond_orders": [0.49]}, {"donor": "O", "B3LYP-D4_lengths_Å": [1.61], "ωB97M-V_bond_orders": [2.12]}, {"donor": "H₂O", "B3LYP-D4_lengths_Å": [2.077, 2.082, 2.083, 2.616], "ωB97M-V_bond_orders": [0.39, 0.39, 0.38, 0.1]}], "ωB97M-V_charges_e": {"Ti": 1.45, "H₃PO₄": 0.21, "H₂O, on average": 0.22, "O": -0.53}, "the_ligands'_movable_protons_are_on": {"phosphoryl O": 3}, "most_positive_proton": {"on": "O", "ωB97M-V_charge_e": 0.458, "B3LYP-D4_bond_length_Å": 0.976}, "ωB97M-V_levels_eV": {"highest filled": -12.081, "lowest empty": -0.117}, "ωB97M-V_dipole_D": 17.17, "ωB97M-V_SMD_solvation_energy_kJ_per_mol": -987.0, "CCSD_T1_diagnostic": 0.0202, "B3LYP-D4_zero_point_energy_kJ_per_mol": 399.5, "symmetry_number": 1, "searched": {"relaxations by the learned potential": 660, "constitutions ranked by DFT": 78, "forms that DFT began to relax": 17}, "other_forms": [{"form": "[TiO(H₃PO₄)(H₂O)₅]²⁺", "spin": "singlet", "shape": "pentagonal bipyramidal", "donors": {"phosphoryl O of H₃PO₄": 1, "O": 1, "H₂O": 5}, "the_ligands'_movable_protons_are_on": {"phosphoryl O": 3}, "free_energy_above_it_with_no_outer_waters_kJ_per_mol": {"ωB97M-V": 23.5, "PBE0-D3(BJ)": 30.1, "r²SCAN-D4": 18.3, "LC-ωPBE-D3(BJ)": 33.9}}], "B3LYP-D4_harmonic_wavenumbers_cm⁻¹": "26 37 99 109 126 143 150 164 167 176 182 192 200 209 216 230 241 268 271 294 313 330 349 352 382 398 429 431 454 471 475 502 520 658 677 687 867 880 914 982 1003 1024 1036 1161 1243 1577 1578 1588 1600 2844 3712 3720 3724 3725 3729 3738 3801 3802 3804 3813", "B3LYP-D4_atoms_Å": "Ti 0.000 0.000 0.000; O -0.416 0.212 4.170; P 0.353 1.104 3.138; O -0.440 2.412 2.877; O 0.565 0.285 1.899; O 1.753 1.490 3.713; O 1.236 1.578 -0.544; O 0.902 -1.241 -0.489; O -1.546 2.033 0.566; O -1.654 -1.035 0.726; O -1.028 0.282 -1.789; H -0.729 0.639 4.990; H -0.965 2.390 2.005; H 1.779 1.988 4.552; H 1.799 1.510 -1.335; H 0.924 2.498 -0.488; H -2.494 1.819 0.589; H -1.458 2.767 -0.065; H -1.938 -1.859 0.295; H -2.459 -0.548 0.974; H -1.853 0.797 -1.812; H -1.128 -0.459 -2.411", "forms_compared_with_outer_waters": {"about": "Each is from its own search, and as DFT left it. Their free energies are by ωB97M-V and the learned potential's vibrations, and are unsure by about 10 kJ/mol. ", "forms": [{"form": "[TiO(H₃PO₄)(H₂O)₄]²⁺", "spin": "singlet", "shape": "octahedral", "donors": {"phosphoryl O of H₃PO₄": 1, "H₂O": 4, "O": 1}, "the_ligands'_movable_protons_are_on": {"phosphoryl O": 3}, "free_energy_kJ_per_mol": 0}, {"form": "[TiO(H₃PO₄)(H₂O)₅]²⁺", "spin": "singlet", "shape": "pentagonal bipyramidal", "donors": {"phosphoryl O of H₃PO₄": 1, "H₂O": 5, "O": 1}, "the_ligands'_movable_protons_are_on": {"phosphoryl O": 3}, "free_energy_kJ_per_mol": 42}]}, "its_clusters_with_outer_waters": [{"hydrogen_bonds_given_to_the_outer_waters": 10, "hydrogen_bonds_taken_from_them": 3, "ωB97M-V_charge_on_them_e": 0.88, "B3LYP-D4_bonds_to_the_centre_Å": {"phosphoryl O of H₃PO₄": [2.015], "O": [1.639], "H₂O": [2.035, 2.046, 2.05, 2.686]}, "ωB97M-V_chemical_potential_less_that_with_no_outer_waters_kJ_per_mol": -79.2}], "the_first_cluster's_B3LYP-D4_atoms_Å": "Ti 0.000 0.000 0.000; O 0.503 1.364 4.324; P 0.750 1.588 2.818; O 0.049 2.924 2.394; O 0.236 0.456 1.948; O 2.287 1.747 2.652; O 1.345 1.426 -0.544; O 0.983 -1.306 -0.115; O -1.283 2.341 0.297; O -1.810 -0.794 0.531; O -0.735 0.106 -1.911; H -0.479 1.436 4.691; H -0.524 2.797 1.548; H 2.740 0.937 2.206; H 2.197 1.139 -1.012; H 0.992 2.236 -1.008; H -2.240 2.115 0.283; H -1.051 2.865 -0.503; H -2.077 -1.677 0.119; H -2.588 -0.175 0.473; H -1.685 0.308 -2.118; H -0.410 -0.574 -2.573; O -3.306 0.646 -2.523; H -3.403 1.385 -3.146; H -3.760 -0.102 -2.944; O 3.302 -0.361 1.581; H 2.642 -0.748 0.972; H 4.092 -0.205 1.040; O 0.151 -3.539 -1.478; H 0.675 -4.351 -1.395; H 0.584 -2.866 -0.903; O -1.820 1.634 5.243; H -2.449 1.003 4.858; H -2.060 2.522 4.865; O 3.503 0.741 -1.806; H 3.295 0.040 -2.480; H 4.183 0.355 -1.234; O -2.385 -3.126 -0.514; H -1.522 -3.398 -0.909; H -3.002 -3.066 -1.260; O -1.993 4.072 4.094; H -2.758 4.291 3.541; H -1.284 3.833 3.463; O 1.118 5.951 -1.025; H 1.998 6.132 -1.392; H 0.572 6.696 -1.321; O 2.909 -1.148 -3.648; H 1.946 -1.359 -3.676; H 3.137 -0.875 -4.550; O 0.134 3.513 -1.683; H 0.492 4.420 -1.502; H -0.010 3.458 -2.639; O -3.684 1.075 0.141; H -3.788 0.967 -0.833; H -4.573 1.145 0.520; O 0.216 -1.756 -3.516; H 0.171 -2.550 -2.926; H -0.279 -1.979 -4.319"}], "run_times": ["a search by a learned potential (OrbMol-v2, with a cheap continuum), with single points by B3LYP-D4 in C-PCM water in PySCF, 3 runs (3 to 20 atoms): 18 to 161 s each on 8 vCPUs (AMD EPYC, Intel Xeon).", "relaxation of the likeliest forms by B3LYP-D4 in C-PCM water, in PySCF, 5 runs (17 to 25 atoms): 240 to 1,378 s each on 8 vCPUs (AMD EPYC, Intel Xeon).", "a search by a learned potential (OrbMol-v2, with a cheap continuum), with single points and forces by B3LYP-D4 in C-PCM water in PySCF (20 atoms): 174 s on 8 vCPUs (Intel Xeon).", "relaxation of the likeliest forms by B3LYP-D4 in C-PCM water, in PySCF, 2 runs (3 to 8 atoms): 17 to 136 s each on 4 vCPUs (AMD EPYC).", "vibrations by B3LYP-D4 in C-PCM water, in PySCF, 2 runs (3 to 8 atoms): 5 to 113 s each on 4 vCPUs (AMD EPYC).", "def2-TZVPD single points in PySCF, in four functionals in SMD water, and in ωB97M-V also in C-PCM and a vacuum, 18 runs (3 to 25 atoms): 11 to 1,650 s each on 4 vCPUs (AMD EPYC, Intel Xeon).", "vibrations by B3LYP-D4 in C-PCM water, in PySCF, 6 runs (17 to 25 atoms): 204 to 1,045 s each on 16 vCPUs (AMD EPYC, Intel Xeon).", "a search for forms with more bound waters by a learned potential (OrbMol-v2, with a cheap continuum), with single points by B3LYP-D4 in C-PCM water in PySCF, 2 runs (20 to 25 atoms): 55 to 100 s each on 8 vCPUs (AMD EPYC).", "a search of outer waters by a learned potential (OrbMol-v2, with a cheap continuum), 11 runs (44 to 61 atoms): 655 to 1,646 s each on 32 vCPUs (AMD EPYC, Intel Xeon).", "relaxation with outer waters by B3LYP-D4 in C-PCM water, in PySCF, 17 runs (44 to 58 atoms): 554 to 2,372 s each on 16 vCPUs (AMD EPYC, Intel Xeon).", "a search of outer waters by a learned potential (OrbMol-v2, with a cheap continuum), with a closed-shell stand-in for the centre, 8 runs (53 to 61 atoms): 1,055 to 2,131 s each on 32 vCPUs (AMD EPYC, Intel Xeon).", "def2-TZVPD single points in PySCF, in three functionals in SMD water, 9 runs (44 to 56 atoms): 518 to 1,744 s each on 16 vCPUs (AMD EPYC, Intel Xeon).", "vibrations with outer waters by B3LYP-D4 in C-PCM water, in PySCF, 10 runs (44 to 58 atoms): 1,465 to 2,436 s each on 32 vCPUs (AMD EPYC, Intel Xeon).", "a search by a learned potential (OrbMol-v2, with a cheap continuum), with single points by B3LYP-D4 in C-PCM water in PySCF (25 atoms): 463 s on 16 vCPUs (AMD EPYC).", "a search by a learned potential (OrbMol-v2, with a cheap continuum), with single points and forces by B3LYP-D4 in C-PCM water in PySCF, 2 runs (25 to 28 atoms): 480 to 613 s each on 16 vCPUs (AMD EPYC, Intel Xeon).", "def2-TZVPD single points in PySCF, in three functionals in SMD water, 2 runs (58 to 61 atoms): 1,104 to 1,390 s each on 32 vCPUs (AMD EPYC).", "relaxation with outer waters by B3LYP-D4 in C-PCM water, in PySCF, 2 runs (61 atoms): 673 to 905 s each on 32 vCPUs (AMD EPYC)."]}